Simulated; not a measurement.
{"formula": "Sb2S3", "space_group": "Pnma", "property": "the optical frequencies, with the atoms that move in each", "method": {"name": "lattice dynamics at Γ, starting from the crystal as relaxed in vdW-DF-cx", "program": "VASP 6.6.1", "run_in": "vdW-DF-cx", "as_run": ["VASP calculated the vibrations at Γ from displacements in vdW-DF-cx, for the relaxed crystal."], "in_general": "The harmonic frequencies at the zone centre of the primitive cell are calculated in the ground state's own method and magnetic order, for a metal or an insulator. They leave out the longitudinal shift, anharmonicity and the rest of the zone, so they can't show that a crystal is stable. Against 15 or more crystals' measurements, r²SCAN's and HSE06's highest frequency was typically 2 or 3% off, more if soft. Our DFT code gives the force constants, or VASP the forces on displaced atoms, from which our own scripts take them. The scripts impose the crystal's symmetry and the acoustic sum rule, and find the modes."}, "notes": ["VASP calculated the vibrations at Γ from displacements in vdW-DF-cx, for the relaxed crystal."], "values": {"lowest_optical_vibration_at_Γ_in_cm⁻¹": 27, "highest_vibration_at_Γ_without_the_longitudinal_shift_in_cm⁻¹": 322}, "structure": {"cell": {"a": 11.227, "b": 3.846, "c": 10.979}, "sites": [["Sb", "4c", 0.022, 0.25, 0.1733], ["Sb", "4c", 0.3465, 0.25, 0.9652], ["S", "4c", 0.0503, 0.25, 0.6265], ["S", "4c", 0.2106, 0.25, 0.3061], ["S", "4c", 0.3748, 0.25, 0.5586]], "relaxed_in": "vdW-DF-cx", "starting_structure": "a measured one from the Crystallography Open Database"}, "notes_on_the_results": {"notes": ["Optical vibrations at Γ in cm⁻¹, each with the element that has the largest share of its kinetic energy: 27 (81% Sb), 34 (81% Sb), 43 (97% Sb), 46 (96% Sb), 47 (88% Sb), 50 (77% Sb), 52 (90% Sb), 57 (91% Sb), 57 (91% Sb), 64 (91% Sb), 64 (90% Sb), 68 (76% Sb), 73 (84% Sb), 75 (80% Sb), 79 (58% Sb), 85 (56% Sb), 95 (79% Sb), 100 (84% Sb), 112 (82% Sb), 116 (72% S), 121 (90% Sb), 125 (54% S), 127 (85% Sb), 131 (82% S), 132 (68% S), 164 (97% S), 164 (96% S), 183 (98% S), 190 (96% S), 191 (99% S), 193 (96% S), 196 (93% S), 201 (87% S), 202 (94% S), 203 (86% S), 204 (98% S), 207 (99% S), 217 (92% S), 220 (92% S), 227 (95% S), 230 (95% S), 241 (83% S), 245 (91% S), 249 (79% S), 250 (87% S), 251 (88% S), 254 (90% S), 263 (85% S), 278 (85% S), 279 (93% S), 284 (88% S), 293 (88% S), 294 (85% S), 295 (86% S), 296 (85% S), 306 (79% S), 322 (81% S). In a polar crystal these are the transverse frequencies.", "Each element's frequency in cm⁻¹, if one of its atoms moved in every primitive cell, all in step, with the other atoms held, as a root mean square over sites and directions: Sb 117 and S 218. That leaves out the forces between an atom and its own copies, the nearest 3.8 Å away, so an atom that moved alone could be far faster. The root mean square of all the frequencies at Γ, with the three acoustic ones as zero, is 185 cm⁻¹."]}, "run_times": {"this_calculation": ["VASP, vdW-DF-cx forces in one displaced cell for Γ phonons, 40 runs (20 atoms): from 4.4 min (48 k-points) to 24 min (216 k-points) on 16 vCPUs, summing to 7.9 h."]}}